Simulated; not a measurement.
{"formula": "HfTa5W6", "space_group": "Immm", "property": "plasma frequency and Fermi velocity", "method": {"name": "r²SCAN", "program": "The DFT code and BoltzTraP2 26.3.1", "known_error": "In our tests on 28 metals, its plasma frequencies missed the measured ones by 13% in the median and were mostly too high, most of all in the magnets Fe and FeSn, at 1.7 and 2.6 times the measured."}, "notes": ["BoltzTraP2 interpolated the bands from 3306 irreducible k-points. The sums over the Fermi surface are at 300 K, without spin–orbit coupling. The plasma frequency is Drude's, unscreened. All electrons are taken to have one mean free path λ, which isn't calculated. Correlations that make electrons heavier are left out."], "values": {"plasma_frequency_eV": 6.75, "rms_fermi_velocity_1e5_m_per_s": 5.86, "resistivity_times_mean_free_path_1e-16_ohm_m2": 6.94, "lowest_plasma_frequency_eV": 6.27, "highest_plasma_frequency_eV": 7.54, "resistivity_times_mean_free_path_along_best_axis_1e-16_ohm_m2": 5.65, "resistivity_times_mean_free_path_along_worst_axis_1e-16_ohm_m2": 8.18}, "structure": {"cell": {"a": 4.574, "b": 6.49, "c": 13.757}, "sites": [["Hf", "2a", 0, 0, 0], ["Ta", "2d", 0.5, 0, 0.5], ["Ta", "4i", 0, 0, 0.3328], ["Ta", "4j", 0.5, 0, 0.1659], ["W", "4h", 0, 0.2441, 0.5], ["W", "8l", 0, 0.2526, 0.1687]], "relaxed_in": "r²SCAN", "starting_structure": "a calculated one from the Alexandria database"}, "ground_state": {"method": "r²SCAN", "program": "dft", "energy_above_hull_meV_per_atom": 78, "magnetic_order": "none"}, "notes_on_the_results": {"notes": ["The plasma frequency is 7.54 eV along b, 6.36 along c and 6.27 along a, with a root mean square of 6.75. On their own k-mesh, these sums have 0.86 states per eV and atom at the Fermi level.", "The resistivity times λ is 5.65 × 10⁻¹⁶ Ω m² along b, 7.53 along c and 8.18 along a, with a harmonic mean of 6.94."]}, "run_times": {"this_property": ["r²SCAN single point with band energies, 12 runs (12 atoms, 240 k-points): from 6 s (bands at 66 k-points) to 65 s (bands at 1,102 k-points) on 16 vCPUs, summing to 5.7 min.", "BoltzTraP2, band interpolation and Boltzmann transport, 4 runs (12 atoms, 14 bands): from 9 s (66 irreducible k-points) to 26 s (1,178 irreducible k-points) on 4 vCPUs (Intel Xeon), summing to 65 s.", "BoltzTraP2, band interpolation and Boltzmann transport (12 atoms, 14 bands, 3,306 irreducible k-points): 2.3 min on 32 vCPUs (AMD EPYC).", "Together these used 2.8 vCPU-hours."]}}